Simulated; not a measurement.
{"fragment": "Mo(N(CH3)2)3", "formula": "MoC6H18N3", "face": "Mo(110)", "about": "Part of a network of reactions for the thermal atomic layer deposition of Mo on itself. The slab was cut from the crystal at rev-vdW-DF2's lattice (a = 3.149 Å), and is 6.7 Å thick, with its lowest 50% of atoms held. In rev-vdW-DF2's tests of this slab with Cl, CO and an adatom, a finer k-mesh than the energies' moved an energy of adsorption by up to 0.03 eV (1.5%), a wider cell (where the site was the same) by 0.02 eV (0.8%), and more held layers by 0.02 eV (0.9%), where the percentages are of those energies' mean size. ", "method": "Plane-wave PAW DFT. rev-vdW-DF2 made the structures and vibrations, from starts that learned potentials proposed, and r²SCAN+rVV10, optB88-vdW and RPBE are single points on those structures. optB88-vdW is close kin to rev-vdW-DF2, so their agreement shows little, and RPBE has no dispersion, so it binds large fragments too weakly. A star marks what is adsorbed. Each fragment is alone in its cell on a clean face, where a film that grows is crowded and rough. Energies are electronic, with no zero-point energy unless they say so. The slab is Mo100, with its lowest 50 atoms held, in a cell of 1.75 nm² by 25 Å, with a dipole correction. Its k-mesh is 2×2 shifted for structures and 3×3 for energies, which are extrapolated from a Gaussian smearing of 0.2 eV. Each energy had a search for lower electronic states. rev-vdW-DF2's also tested for a magnet, and the other methods have spin only where it found one. Free molecules and solids were relaxed in rev-vdW-DF2 too, in cells and meshes of their own, and each method has one cutoff for them and the slab. Atoms count as bonded within 1.22 times the sum of their covalent radii plus 0.1 Å, and hollows of different stacking aren't told apart. Wavenumbers are with the slab held still, so by the reduced mass the stretch of a bond to one of its atoms is too low, by up to about half where that atom is much the lighter.", "search": "The learned potential PET-MAD relaxed 112 starts, which were made by docking it at random sites. It then tried 96 changes to the lowest. Another learned potential relaxed 144 more starts. DFT relaxed 4 of the proposed structures.", "known_errors": ["Against 9 binding energies of H, O and small molecules on Ru, Rh and Ir, derived from measurements, the mean absolute error was 0.33 eV (29% of the mean size) in rev-vdW-DF2, 0.49 (43%) in r²SCAN+rVV10, 0.33 (29%) in optB88-vdW and 0.29 (25%) in RPBE. In rev-vdW-DF2, all of them were too strong. RPBE's error is mostly that of NH₃ and two alkanes, which it binds too weakly or not at all. In rev-vdW-DF2, 7 differences between them of over 0.2 eV (0.61 on average) were 25% off, and 100% had the right sign. So rev-vdW-DF2 missed our pass mark (0.2 eV and 25%, with differences under 50% off and 85% right in sign). Trends between faces are barely tested. No measured case had a halogen, a precursor or a large ligand, or was on Mo or a compound.", "In all 26 whole reactions that were checked against tabulated enthalpies (of metal halides, carbonyls and RuO₄), all four methods put the way from the gaseous precursor to the film too far uphill, by a mean 1.6 to 1.9 eV a molecule (47% to 57% of the mean size). Their spread doesn't show this error, and how it's shared among the steps is unknown.", "A random 75 early fragments were searched again, about three times as hard and from another seed. In rev-vdW-DF2 that found a state over 0.1 eV lower (3% of a mean formation energy) in 6 of them, by at most 0.8 eV. The larger ones among them had had about 50 to 65 starts on PET-MAD, where later ones have 112."], "first_starts_that_became_something_else_on_PET-MAD": {"Mo(N(CH3)2)2* + N(CH3)2*": 1}, "formation_energy_eV": {"reaction": "Mo(solid) + 6 CH4(g) + 3 NH3(g) → Mo(N(CH3)2)3* + 7.5 H2(g)", "rev-vdW-DF2": 3.1, "r²SCAN+rVV10": 3.61, "optB88-vdW": 2.79, "RPBE": 6.55, "range": "3.76 eV, 94% of their mean size (0.82 eV without RPBE)", "signs": "agree"}, "in_rev-vdW-DF2": {"bonded": "Mo to 4 Mo; N to 1 Mo (×2)", "bonds_to_the_slab_Å": {"Mo1–Mo(s)": [2.38, 2.9, 2.95, 2.95], "N6–Mo(s)": [2.17], "N24–Mo(s)": [2.17]}, "own_bonds_Å": {"Mo1–N6": 2.19, "C2–N6": 1.48, "N6–C7": 1.48, "Mo1–N15": 1.99, "C11–N15": 1.45, "N15–C16": 1.45, "Mo1–N24": 2.18, "C20–N24": 1.48, "N24–C25": 1.48}, "bader_charge_e": -0.38, "bader_charges_e": {"Mo1": 1.0, "C2": 0.29, "N6": -1.09, "C7": 0.29, "C11": 0.33, "N15": -1.03, "C16": 0.33, "C20": 0.29, "N24": -1.09, "C25": 0.29}, "work_function_eV": {"clean": 4.84, "with_it": 3.92}, "d_band_centre_of_the_bonded_atoms_when_clean_eV": -0.2, "largest_move_of_a_slab_atom_Å": 0.19, "wavenumbers_cm-1": "52 56 68 72 77 102 127 161 164 166 179 193 215 224 231 249 257 264 270 279 287 293 297 310 360 435 437 490 492 520 890 893 926 987 988 1020 1041 1053 1054 1088 1090 1093 1103 1104 1135 1172 1173 1213 1361 1362 1374 1384 1384 1395 1402 1403 1406 1413 1414 1420 1423 1425 1427 1429 1430 1447 2853 2855 2855 2859 2859 2861 2893 2898 2907 2907 2919 2919 2950 2952 2976 2987 2989 2994", "poses_and_their_eV_above_it_on_the_structures_mesh": [["Mo to 4 Mo; N to 1 Mo (×2)", 0.0], ["Mo to 3 Mo; N to 1 Mo (×2)", 0.23], ["Mo to 3 Mo; N to 1 Mo (×3)", 0.56]], "structure_Å": "Mo1 0.00 0.00 2.10; C2 0.87 -2.78 3.05; H3 -0.10 -3.06 2.61; H4 1.55 -3.65 2.98; H5 0.72 -2.56 4.13; N6 1.44 -1.62 2.35; C7 2.69 -1.26 3.05; H8 3.44 -2.07 2.93; H9 2.51 -1.13 4.14; H10 3.11 -0.33 2.65; C11 0.28 0.39 5.05; H12 -0.28 1.14 5.64; H13 -0.36 -0.51 4.95; H14 1.17 0.10 5.64; N15 0.65 0.91 3.75; C16 1.49 2.08 3.87; H17 0.97 2.89 4.42; H18 2.42 1.85 4.43; H19 1.77 2.46 2.87; C20 -2.92 -0.09 3.06; H21 -2.86 -1.10 2.62; H22 -3.96 0.27 2.98; H23 -2.65 -0.15 4.13; N24 -2.00 0.83 2.35; C25 -2.07 2.13 3.05; H26 -1.89 2.01 4.13; H27 -3.08 2.58 2.92; H28 -1.33 2.83 2.65; Mo(s) -1.15 -1.62 -0.01; Mo(s) -2.04 0.93 0.19; Mo(s) 1.56 -1.62 0.18; Mo(s) 0.72 1.02 0.08"}, "run_times": ["a search for a fragment's poses with the learned potential PET-MAD (128 atoms): 837 s on 16 vCPUs (AMD EPYC).", "relaxations with a learned potential, and not DFT (128 atoms): 26 s on one shared H100.", "rev-vdW-DF2 relaxation of a slab, 5 runs (100 to 128 atoms): 112 to 997 s each on 16 vCPUs (AMD EPYC).", "rev-vdW-DF2 single point on a slab, with a search for lower electronic states, 3 runs (100 to 128 atoms): 64 to 825 s each on 16 vCPUs (AMD EPYC).", "r²SCAN+rVV10 single point on a slab, with a search for lower electronic states, 2 runs (100 to 128 atoms): 253 to 445 s each on 16 vCPUs (AMD EPYC).", "optB88-vdW single point on a slab, with a search for lower electronic states, 2 runs (100 to 128 atoms): 78 to 217 s each on 16 vCPUs (AMD EPYC).", "RPBE single point on a slab, with a search for lower electronic states, 2 runs (100 to 128 atoms): 63 to 151 s each on 16 vCPUs (AMD EPYC).", "rev-vdW-DF2 force constants of an adsorbate by finite differences in the DFT code, 5 runs (128 atoms): 1,497 to 1,973 s each on 16 vCPUs (AMD EPYC)."]}